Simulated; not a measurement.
{"formula": "NbV2W", "space_group": "P4/mmm", "property": "plasma frequency and Fermi velocity", "method": {"name": "r²SCAN", "program": "The DFT code and BoltzTraP2 26.3.1", "known_error": "In our tests on 28 metals, its plasma frequencies missed the measured ones by 13% in the median and were mostly too high, most of all in the magnets Fe and FeSn, at 1.7 and 2.6 times the measured."}, "notes": ["BoltzTraP2 interpolated the bands from 2616 irreducible k-points. The sums over the Fermi surface are at 300 K, without spin–orbit coupling. The plasma frequency is Drude's, unscreened. All electrons are taken to have one mean free path λ, which isn't calculated. Correlations that make electrons heavier are left out.", "These are the figures of the magnetic order that is given, and can change much with that order."], "caution": "The crystal's structure or ground state is in some doubt; see the notes after the results.", "structure": {"cell": {"a": 3.101, "c": 6.271}, "sites": [["Nb", "1a", 0, 0, 0], ["V", "2h", 0.5, 0.5, 0.2605], ["W", "1b", 0, 0, 0.5]], "relaxed_in": "r²SCAN", "starting_structure": "a calculated one from the Alexandria database"}, "values": {"plasma_frequency_eV": 6.1, "rms_fermi_velocity_1e5_m_per_s": 4.3, "resistivity_times_mean_free_path_1e-16_ohm_m2": 6.12, "lowest_plasma_frequency_eV": 4.93, "highest_plasma_frequency_eV": 6.6, "resistivity_times_mean_free_path_along_best_axis_1e-16_ohm_m2": 5.13, "resistivity_times_mean_free_path_along_worst_axis_1e-16_ohm_m2": 9.96}, "ground_state": {"method": "r²SCAN", "program": "dft", "energy_above_hull_meV_per_atom": 80, "magnetic_order": "antiferromagnetic", "kind_of_order_is_decided_in_this_method": false}, "notes_on_the_results": {"notes": ["The plasma frequency is 6.60 eV in the ab plane and 4.93 along c, with a root mean square of 6.10. On their own k-mesh, these sums have 1.16 states per eV and atom at the Fermi level.", "The resistivity times λ is 5.13 × 10⁻¹⁶ Ω m² in the ab plane and 9.96 along c, with a harmonic mean of 6.12.", "The remaining notes are on the crystal's structure and ground state.", "The magnetic order is undecided, since the lowest states are too close to rank with confidence. DFT often gives a metal weak moments that the real one lacks, so this one's may not be real."]}, "run_times": {"this_property": ["r²SCAN single point with band energies, 13 runs (8 atoms, 1,944 k-points, spin-polarised): from 25 s (bands at 87 k-points) to 61 s (bands at 320 k-points) on 16 vCPUs (Intel Xeon), summing to 9.3 min.", "BoltzTraP2, band interpolation and Boltzmann transport, 5 runs (8 atoms, 20 bands): from 12 s (380 irreducible k-points) to 83 s (2,616 irreducible k-points) on 4 vCPUs, summing to 2.4 min.", "Together these used 2.6 vCPU-hours."]}}